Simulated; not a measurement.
{"formula": "BaPd2Ga", "space_group": "R-3m", "property": "relaxed structure and formation energy", "method": {"name": "r²SCAN", "program": "dft", "known_error": "On alloys and other crystals with few anions or none in our tests, it missed measured formation enthalpies by 0.05 eV per atom and volumes by 1.5% on average. Its competing phases and elements may have used any of our builds. Put on one zero, their energies agreed within 0.13 meV per atom in nine of ten, but about one magnetic run in fifty ended in another state."}, "notes": ["A learned potential took the relaxation's first steps, and DFT finished it. No distortion of lower symmetry was looked for, except any that an order of spins or orbitals brings, so the crystal may be unstable against one.", "The hull is built from a list of measured and predicted phases of these elements, in the same method. Most of those were relaxed by a learned potential and then loosely by DFT, which in a few left the potential's cell as it was.", "In our tests the cohesive energies of 22 transition metals missed by 0.4 eV per atom on average, and a compound carries its elements' errors in proportion.", "The states at the Fermi level are averaged over about 0.1 eV.", "The formation energy is relative to bcc Ba, fcc Pd (ferromagnetic in r²SCAN, unlike the real metal; the moments lower that metal by about 10 meV per Pd atom) and α-Ga."], "values": {"formation_energy_eV_per_atom": -0.716, "energy_above_hull_meV_per_atom": 17, "cohesive_energy_eV_per_atom": 3.98, "band_gap_eV": 0.0, "states_at_fermi_level_per_eV_per_atom": 0.53, "unenhanced_sommerfeld_coefficient_mJ_per_K2_per_mol_of_atoms": 1.25, "density_g_per_cm3": 7.38, "volume_Å3_per_atom": 23.63, "magnetic_order": "none", "dimensions_of_bonding": 3, "is_polar": false, "nearest_neighbours_Å": {"Pd–Ga": 2.6, "Ba–Pd": 3.3}, "neighbours": {"Ba": "8 Pd (2 at 3.30 and 6 at 3.43 Å) and 6 Ga at 3.79 Å", "Pd": "3 Ga at 2.60 Å, 3 Pd at 2.74 Å and 4 Ba (1 at 3.30 and 3 at 3.43 Å)", "Ga": "6 Pd at 2.60 Å and 6 Ba at 3.79 Å [icosahedron]"}, "lowest_mixture_of_other_formulas": [{"formula": "BaPd3Ga2", "space_group": "Imma", "share_of_atoms": 0.75, "formation_energy_eV_per_atom": -0.776, "structure_is_from": "our own calculations"}, {"formula": "BaPd", "space_group": "P6_3/mmc", "share_of_atoms": 0.25, "formation_energy_eV_per_atom": -0.589, "structure_is_from": "the Materials Project"}], "energy_above_that_mixture_meV_per_atom": 14}, "structure": {"cell": {"a": 4.416, "c": 16.784}, "sites": [["Ba", "3a", 0, 0, 0], ["Pd", "6c", 0, 0, 0.1964], ["Ga", "3b", 0, 0, 0.5]], "relaxed_in": "r²SCAN", "before_relaxation": {"source": "a calculated one from the Open Quantum Materials Database", "space_group": "R-3m", "cell": {"a": 4.456, "c": 16.917}, "sites": [["Ba", "3a", 0, 0, 0], ["Pd", "6c", 0, 0, 0.1978], ["Ga", "3b", 0, 0, 0.5]]}}, "notes_on_the_results": {"notes": ["The crystal lies 17 meV per atom above another structure of this formula, one from Alexandria in space group Pmmn. That structure has a formation energy of −0.732 eV per atom and 23.7 Å³ per atom, and is listed with 8 atoms in its primitive cell. On its own mesh of k-points, that structure's gap is zero in r²SCAN.", "No lower state came from starting with parallel spins."]}, "run_times": {"relaxation_and_ground_state": ["The learned potential PET-MAD, first guess at the structure, which DFT may not use (4 atoms): 8 s on 4 vCPUs (AMD EPYC).", "r²SCAN single point, 4 runs (4 atoms): from 5 s (320 k-points, light settings) to 21 s (320 k-points, spin-polarised, light settings) on 4 vCPUs (Intel Xeon), summing to 51 s.", "r²SCAN relaxation (4 atoms, 500 k-points, 6 steps): 9 s on 4 vCPUs (Intel Xeon).", "r²SCAN relaxation (4 atoms, 2,560 k-points, 6 steps): 14 s on 16 vCPUs (AMD EPYC).", "r²SCAN single point with band energies (4 atoms, 675 k-points, bands at 264 k-points): 25 s on 4 vCPUs (Intel Xeon).", "Together these used 9.9 vCPU-minutes."]}}